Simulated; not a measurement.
{"formula": "Hf3VS8", "space_group": "C2/m", "property": "relaxed structure and formation energy", "method": {"name": "r²SCAN+rVV10", "program": "dft", "known_error": "On layered crystals in our tests, it missed measured formation enthalpies by 0.08 eV per atom and volumes by 1.9% on average. Its competing phases and elements may have used any of our builds. Put on one zero, their energies agreed within 0.13 meV per atom in nine of ten, but about one magnetic run in fifty ended in another state."}, "notes": ["The values with spin–orbit coupling rest on a further run, with no atom moved and the spins started along c. All the others leave it out.", "The hull is built from a list of measured and predicted phases of these elements, in the same method. Most of those were relaxed by a learned potential and then loosely by DFT, which in a few left the potential's cell as it was.", "In our tests the cohesive energies of 22 transition metals missed by 0.4 eV per atom on average, and a compound carries its elements' errors in proportion.", "A label such as Hf1 counts that element's sites, in the structure's order.", "The formation energy is relative to hcp Hf, bcc V and orthorhombic S₈.", "Our list of phases has no other structure of this formula, so none was compared.", "r²SCAN+rVV10 can give a metal moments that are too large, or that the real one lacks, and can choose the wrong order."], "caution": "Some of these results are doubtful; see the notes after them.", "values": {"formation_energy_eV_per_atom": -1.557, "energy_above_hull_meV_per_atom": 67, "cohesive_energy_eV_per_atom": 5.69, "band_gap_eV": 0.0, "states_at_fermi_level_per_eV_per_atom": 0.07, "unenhanced_sommerfeld_coefficient_mJ_per_K2_per_mol_of_atoms": 0.17, "density_g_per_cm3": 5.34, "volume_Å3_per_atom": 21.85, "magnetic_order": "ferromagnetic", "kind_of_order_is_decided_in_this_method": false, "net_moment_μB_per_formula_unit": 1.0, "formation_energy_with_spin_orbit_eV_per_atom": -1.555, "band_gap_with_spin_orbit_eV": 0.0, "states_at_fermi_level_with_spin_orbit_per_eV_per_atom": 0.07, "dimensions_of_bonding": 2, "is_polar": false, "nearest_neighbours_Å": {"V–S": 2.42, "Hf–S": 2.52}, "neighbours": {"Hf1": "6 S (2 at 2.52 and 4 at 2.53 Å) [HfS₆ octahedron, angles 86 to 94°]", "Hf2": "6 S (2 at 2.52, 2 at 2.53 and 2 at 2.54 Å) [HfS₆ octahedron, angles 86 to 94°]", "V": "6 S (4 at 2.42 and 2 at 2.43 Å) [VS₆ octahedron]", "S1": "3 Hf at 2.52 Å", "S2": "1 V at 2.43 Å and 2 Hf at 2.54 Å", "S3": "1 V at 2.42 Å and 2 Hf at 2.53 Å"}, "shortest_distances_of_other_pairs_Å": {"Hf–Hf": 3.56, "Hf–V": 3.56}, "lowest_mixture_of_other_formulas": [{"formula": "HfS2", "space_group": "P-3m1", "share_of_atoms": 0.65, "formation_energy_eV_per_atom": -1.806, "structure_is_from": "the Materials Project"}, {"formula": "V5S8", "space_group": "C2/m", "share_of_atoms": 0.217, "formation_energy_eV_per_atom": -1.218, "structure_is_from": "the Materials Project"}, {"formula": "HfS3", "space_group": "P2_1/m", "share_of_atoms": 0.133, "formation_energy_eV_per_atom": -1.393, "structure_is_from": "the Materials Project"}], "energy_above_that_mixture_meV_per_atom": 67}, "structure": {"cell": {"a": 12.325, "b": 7.121, "c": 7.266, "beta": 124.7}, "sites": [["Hf", "2a", 0, 0, 0], ["Hf", "4e", 0.25, 0.25, 0], ["V", "2b", 0, 0.5, 0], ["S", "4i", 0.2491, 0, 0.2451], ["S", "4i", 0.26, 0, 0.7616], ["S", "8j", 0.0001, 0.2606, 0.7636]], "relaxed_in": "r²SCAN+rVV10", "before_relaxation": {"source": "a calculated one from the Alexandria database", "space_group": "C2/m", "cell": {"a": 12.336, "b": 7.121, "c": 7.876, "beta": 122.06}, "sites": [["Hf", "2a", 0, 0, 0], ["Hf", "4e", 0.25, 0.25, 0], ["V", "2b", 0, 0.5, 0], ["S", "4i", 0.242, 0, 0.2223], ["S", "4i", 0.2681, 0, 0.7859], ["S", "8j", 0.0071, 0.2611, 0.786]]}}, "notes_on_the_results": {"notes": ["DFT reaches this structure both by itself and after a learned potential has taken the relaxation's first steps. No distortion of lower symmetry was looked for, except any that an order of spins or orbitals brings, so the crystal may be unstable against one.", "The states at the Fermi level are averaged over about 0.1 eV. Its bands overlap so little that this average may be what gives it most of them, so they and the Sommerfeld coefficient are only rough.", "The crystal's structure is within 0.1 Å of space group R-3m.", "Through its 6 S, each Hf shares edges with 4 Hf and 2 V. Through its 6 S, V shares edges with 6 Hf.", "The strongest bonds, judged by their lengths, form layers, and the shortest contact between those is S–S at 3.66 Å.", "The magnetic order is undecided, since the lowest states are too close to rank with confidence.", "Any gap is under 0.05 eV, as the valence and conduction bands touch or nearly do.", "With spin–orbit coupling it has no gap, as the valence and conduction bands, of both spins together, overlap by at least 0.06 eV. Without it there is none, as they touch.", "Its bands, in r²SCAN+rVV10, touch or overlap only slightly, and that functional can close a real gap."]}, "run_times": {"relaxation_and_ground_state": ["The learned potential PET-OMat, first guess at the structure, which DFT may not use (12 atoms): 13 s on 4 vCPUs (AMD EPYC).", "r²SCAN+rVV10 single point, 2 runs (12 atoms, 36 k-points, spin-polarised): 31 to 50 s each on 4 vCPUs (AMD EPYC).", "r²SCAN+rVV10 single point, 18 runs (light settings): from 10 s (12 atoms, 192 k-points) to 3.2 min (48 atoms, 48 k-points, spin-polarised) on 16 vCPUs (AMD EPYC), summing to 16 min.", "r²SCAN+rVV10 relaxation, 11 runs (spin-polarised): from 15 s (12 atoms, 72 k-points, 3 steps) to 12 min (48 atoms, 16 k-points, 16 steps) on 16 vCPUs (AMD EPYC), summing to 24 min.", "r²SCAN+rVV10 single point with band energies, 2 runs (12 atoms, 384 k-points, spin-polarised): 53 s (bands at 239 k-points) and 58 s (bands at 61 k-points) on 16 vCPUs (AMD EPYC).", "r²SCAN+rVV10 single point with density of states (12 atoms, 4×4×4 k-mesh, 8×8×8 k-mesh for the density of states, spin-polarised): 25 s on 16 vCPUs (AMD EPYC).", "r²SCAN+rVV10+SOC single point with density of states (12 atoms, 4×4×4 k-mesh, 8×8×8 k-mesh for the density of states): 75 s on 16 vCPUs (AMD EPYC).", "r²SCAN+rVV10+SOC single point with band energies (12 atoms, 4×4×4 k-mesh, bands at 18 k-points): 42 s on 16 vCPUs (AMD EPYC).", "Together these used 12 vCPU-hours."]}}